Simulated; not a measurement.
{"fragment": "SiHI2", "formula": "SiHI2", "covered_by": "Si*, 21 in the cell, or 16.9 a nm²", "face": "tetragonal MoSi₂(112)", "about": "Part of a network of reactions for the thermal atomic layer deposition of MoSi2 on itself. The slab was cut from the crystal at rev-vdW-DF2's lattice (a = 3.215, c = 7.867 Å), and is 8.3 Å thick, with its lowest 57% of atoms held and Si outermost. In rev-vdW-DF2 it had the lowest surface energy of 19 endings of 9 low-index faces that aren't polar, each in its smallest cell, at chemical potentials midway between those of the film's equilibria with its two neighbouring solids. In rev-vdW-DF2's tests of this slab with Cl, CO and an adatom, a finer k-mesh than the energies' moved an energy of adsorption by up to 0.02 eV (1.8%), a wider cell (where the site was the same) by 0.03 eV (2.3%), and more held layers by 0.09 eV (7.4%), where the percentages are of those energies' mean size. Its outer atoms shift off their symmetric places, in patterns that lie within 0.02 eV a cell of one another. The film is taken to be this form of the crystal, though it may grow in another, or be amorphous.", "method": "Plane-wave PAW DFT in our DFT code. rev-vdW-DF2 made the structures and vibrations, from starts that learned potentials proposed, and r²SCAN+rVV10, optB88-vdW and RPBE are single points on those structures. optB88-vdW is close kin to rev-vdW-DF2, so their agreement shows little. RPBE has no dispersion, so it binds large fragments too weakly, to the slab and to each other. A star marks what is adsorbed. Energies are electronic, with no zero-point energy unless they say so. PET-MAD ran with D3 dispersion. The slab is Mo24Si60, with its lowest 48 atoms held, in a cell of 1.24 nm² by 27.5 Å, with a dipole correction. Its k-mesh is 2×2 shifted for structures and 3×3 for energies, which are extrapolated from a Gaussian smearing of 0.2 eV. Each energy had a search for lower electronic states. rev-vdW-DF2's also tested for a magnet, and the other methods have spin only where it found one. In a bond or a structure the slab's atoms are marked (s) and the layer's (l), and z is from the slab's highest atom under the layer alone. Atoms count as bonded within 1.22 times the sum of their covalent radii plus 0.1 Å, and hollows of different stacking aren't told apart. Wavenumbers are with the slab held still, so by the reduced mass the stretch of a bond to one of its atoms is too low, by up to about half where that atom is much the lighter. The layer is held still too, so the stretch of a heavy atom's bond to one of its light atoms can be several times too low. The layer serves as the surface. Its atoms stay near their places in the lowest arrangement found in which all touch the slab, and none of the slab's moves by over about 1.8 Å. Each energy is taken against that layer alone. Whatever the equation names is added to the whole layer. Whether such a layer would form, or last at a process's temperature, isn't tested here.", "the_layer_alone_in_rev-vdW-DF2": {"copies_by_their_bonds": {"Si to 1 Si": 10, "Si to 1 Mo and 2 Si": 5, "Si to 1 Mo and 3 Si": 2, "no bond to the slab": 2, "Si to 1 Mo and 1 Si": 1, "Si to 1 Mo and 4 Si": 1}, "contacts_of_bonding_length_between_copies": {"Si–Si": 33}, "it_rebuilds_the_face": "It moves atoms of the slab by up to about 1.6 Å."}, "known_errors": ["Against 9 binding energies of H, O and small molecules on Ru, Rh and Ir, derived from measurements, the mean absolute error was 0.33 eV (29% of the mean size) in rev-vdW-DF2, 0.49 (43%) in r²SCAN+rVV10, 0.33 (29%) in optB88-vdW and 0.29 (25%) in RPBE. In rev-vdW-DF2, all of them were too strong. RPBE's error is mostly that of NH₃ and two alkanes, which it binds too weakly or not at all. In rev-vdW-DF2, 7 differences between them of over 0.2 eV (0.61 on average) were 25% off, and 100% had the right sign. So rev-vdW-DF2 missed our pass mark (0.2 eV and 25%, with differences under 50% off and 85% right in sign). Trends between faces are barely tested. No measured case had a halogen, a precursor or a large ligand, or was on Mo or a compound.", "That check is of clean faces. Among spectators only two values were checked, water's binding among O on Ru and CO's barrier to burning among O on Rh (with 0.44 of a layer, against the measured 0.5), and the mean absolute error was 0.18 eV (20% of the mean size) in rev-vdW-DF2, 0.33 (37%) in r²SCAN+rVV10, 0.18 (21%) in optB88-vdW and 0.27 (30%) in RPBE. These are too few for a pass.", "A lower arrangement may exist. A fragment that is no step's reactant has seldom had such a start.", "Of 161 random states and tops on covered faces, a search twice as long from another seed found one lower by over 0.1 eV for 29 (18%), by 1.12 eV at most, and only a higher one for 25. It found one for 1 of the 2 that had none.", "In 14 random cases with no spin in the narrower cells, VASP's r²SCAN+rVV10 gave the saddles' heights over their two ends within 0.008 eV of this program's on average (1.0% of their mean size), and 0.04 eV at worst."], "search": "The learned potential PET-MAD relaxed 112 starts, and then 64 changes to the lowest. Another learned potential relaxed the lowest again, with more starts. DFT relaxed 3 of the proposed structures.", "reaction": "2 HI(g) + SiH4(g) → SiHI2* + 2.5 H2(g)", "its_energy_eV": {"covered": {"rev-vdW-DF2": -2.69, "r²SCAN+rVV10": -2.85, "optB88-vdW": -2.78, "RPBE": -1.54, "range": "1.31 eV, 53% of their mean size (0.16 eV without RPBE)", "signs": "agree"}, "clean": {"rev-vdW-DF2": -2.67, "r²SCAN+rVV10": -2.79, "optB88-vdW": -2.77, "RPBE": -1.76}}, "rise_from_the_clean_face_eV": {"rev-vdW-DF2": -0.02, "r²SCAN+rVV10": -0.06, "optB88-vdW": -0.01, "RPBE": 0.22, "range": "0.28 eV, of values near zero (0.05 eV without RPBE)", "signs": "differ, but only by RPBE's"}, "in_rev-vdW-DF2": {"bonded": "Si to 1 Si", "bonded_on_the_clean_face": "Si to 1 Si", "bonds_to_the_slab_Å": {"Si2–Si(l)": [2.36]}, "own_bonds_Å": {"I1–Si2": 2.48, "Si2–H3": 1.5, "Si2–I4": 2.5}, "bader_charge_e": -0.19, "bader_charges_e": {"I1": -0.47, "Si2": 1.36, "H3": -0.61, "I4": -0.47}, "work_function_eV": {"the_layer_alone": 4.61, "with_it": 4.57}, "wavenumbers_cm-1": "17 29 32 50 56 91 223 340 354 646 669 2116", "structure_Å": "I1 0.00 0.00 4.71; Si2 2.05 1.21 4.03; H3 3.08 0.84 5.04; I4 1.74 3.67 4.35; Si(l) 2.86 0.65 1.88"}, "doubts": ["Some of these results are doubtful; see the notes after them."], "notes_on_the_results": {"doubts": ["SiHI2* moves distant atoms of the slab or the layer by up to 0.76 Å, so its energy may include a change of the face itself.", "In rev-vdW-DF2 1 of 5 starts of SiHI2* on the clean face didn't stay as they were. The lowest of those became SiHI* + I*, 0.23 eV below the given state, which may be short-lived."]}, "run_times": ["a search for a fragment's layers with the learned potential PET-MAD (113 atoms): 2,237 s on 16 vCPUs (AMD EPYC).", "anneals by molecular dynamics, and relaxations with a learned potential, and not DFT (105 atoms): 147 s on one shared H100.", "relaxations with a learned potential, and not DFT, 2 runs (105 to 109 atoms): 1 to 24 s each on one shared H100.", "rev-vdW-DF2 relaxation of a slab in our DFT code, 8 runs (105 to 109 atoms): 83 to 309 s each on 16 vCPUs (AMD EPYC, Intel Xeon).", "rev-vdW-DF2 single point on a slab in our DFT code, with a search for lower electronic states, 6 runs (105 to 109 atoms): 18 to 334 s each on 16 vCPUs (AMD EPYC, Intel Xeon).", "a search for a fragment's poses with the learned potential PET-MAD (109 atoms): 628 s on 16 vCPUs (AMD EPYC).", "r²SCAN+rVV10 single point on a slab in our DFT code, with a search for lower electronic states, 3 runs (105 to 109 atoms): 157 to 304 s each on 16 vCPUs (AMD EPYC, Intel Xeon).", "optB88-vdW single point on a slab in our DFT code, with a search for lower electronic states, 3 runs (105 to 109 atoms): 37 to 70 s each on 16 vCPUs (AMD EPYC).", "RPBE single point on a slab in our DFT code, with a search for lower electronic states, 3 runs (105 to 109 atoms): 39 to 119 s each on 16 vCPUs (AMD EPYC, Intel Xeon).", "rev-vdW-DF2 force constants of an adsorbate by finite differences in our DFT code (109 atoms): 707 s on 16 vCPUs (Intel Xeon)."]}